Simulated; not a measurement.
{"formula": "LaMg6Sn6", "space_group": "Immm", "property": "Bader charges", "method": {"name": "r²SCAN, with Bader's analysis of the density", "program": "our DFT code", "known_error": "In our tests on over 100 crystals, our DFT code's and VASP's mean charges of an element differed by 0.01 e in the median, and by about 0.3 e at most, in perchlorates, where our DFT code's match a calculation with all the electrons."}, "notes": ["Sites are numbered by element in the order of the structure's list, and are given only where an element's atoms differ by 0.05 e or more.", "A Bader charge is not an oxidation state: in a salt it's usually smaller, and in an alloy it also counts how the atoms share the space.", "Our own script averages the atoms' charges, and gives any maximum of the density on a bond between two like atoms of a non-metal or metalloid to those atoms.", "Electrons between the atoms, as in an electride, count as an atom's unless the density has a maximum there.", "The values leave out spin–orbit coupling.", "The remaining notes are on the crystal's structure and ground state.", "r²SCAN puts grey tin, the reference for Sn, about 0.1 eV per atom too far below white tin, the metal (against the real difference in Mehl et al., arXiv:2010.07168). So a metal's formation energy can be about 0.1 eV too high for each Sn atom, as our fit to measured intermetallics also finds, with a wide scatter. That changes its energy above the hull only where elemental Sn is a competing phase."], "values": {"mean_charges_e": {"La": 1.39, "Mg": 1.5, "Sn": -1.73}, "charges_of_unlike_sites_e": {"Sn1": -1.4, "Sn2": -2.09, "Sn3": -1.72}, "mean_basin_volumes_Å3": {"La": 24.8, "Mg": 7.4, "Sn": 42.6}}, "structure": {"cell": {"a": 6.343, "b": 9.353, "c": 10.949}, "sites": [["La", "2a", 0, 0, 0], ["Mg", "4h", 0, 0.216, 0.5], ["Mg", "8k", 0.25, 0.25, 0.25], ["Sn", "4g", 0, 0.3469, 0], ["Sn", "4i", 0, 0, 0.3057], ["Sn", "4j", 0.5, 0, 0.142]], "relaxed_in": "r²SCAN", "starting_structure": "a calculated one from the Alexandria database"}, "ground_state": {"method": "r²SCAN", "program": "our DFT code", "energy_above_hull_meV_per_atom": 108, "magnetic_order": "none"}, "run_times": {"this_property": ["Our DFT code, r²SCAN single point with Bader charges (13 atoms, 288 k-points): 7 s on 16 vCPUs (AMD EPYC)."]}}